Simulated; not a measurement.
{"formula": "LaRhPt", "space_group": "Imma", "property": "plasma frequency and Fermi velocity", "method": {"name": "r²SCAN", "program": "The DFT code and BoltzTraP2 26.3.1", "known_error": "In our tests on 28 metals, its plasma frequencies missed the measured ones by 13% in the median and were mostly too high, most of all in the magnets Fe and FeSn, at 1.7 and 2.6 times the measured."}, "notes": ["BoltzTraP2 interpolated the bands from 729 irreducible k-points. The sums over the Fermi surface are at 300 K, without spin–orbit coupling. The plasma frequency is Drude's, unscreened. All electrons are taken to have one mean free path λ, which isn't calculated. Correlations that make electrons heavier are left out."], "structure": {"cell": {"a": 5.432, "b": 5.499, "c": 7.738}, "sites": [["La", "4e", 0, 0.25, 0.6259], ["Rh", "4a", 0, 0, 0], ["Pt", "4c", 0.25, 0.25, 0.25]], "relaxed_in": "r²SCAN", "starting_structure": "a calculated one from the Open Quantum Materials Database"}, "values": {"plasma_frequency_eV": 3.78, "rms_fermi_velocity_1e5_m_per_s": 3.98, "resistivity_times_mean_free_path_1e-16_ohm_m2": 14.3, "lowest_plasma_frequency_eV": 3.69, "highest_plasma_frequency_eV": 3.86, "resistivity_times_mean_free_path_along_best_axis_1e-16_ohm_m2": 13.8, "resistivity_times_mean_free_path_along_worst_axis_1e-16_ohm_m2": 14.9}, "ground_state": {"method": "r²SCAN", "program": "dft", "energy_above_hull_meV_per_atom": 0, "magnetic_order": "none"}, "notes_on_the_results": {"notes": ["The plasma frequency is 3.86 eV along a, 3.78 along b and 3.69 along c, with a root mean square of 3.78. On their own k-mesh, these sums have 0.66 states per eV and atom at the Fermi level.", "The resistivity times λ is 13.8 × 10⁻¹⁶ Ω m² along b, 14.3 along a and 14.9 along c, with a harmonic mean of 14.3."]}, "run_times": {"this_property": ["r²SCAN single point with band energies, 2 runs (6 atoms, 7×7×7 k-mesh): 17 s (bands at 280 k-points) and 19 s (bands at 110 k-points) on 4 vCPUs (AMD EPYC).", "r²SCAN single point with band energies, 3 runs (6 atoms, 7×7×7 k-mesh): from 10 s (bands at 320 k-points) to 14 s (bands at 729 k-points) on 16 vCPUs, summing to 36 s.", "BoltzTraP2, band interpolation and Boltzmann transport, 3 runs (6 atoms, 5 bands): from 5 s (110 irreducible k-points) to 7 s (729 irreducible k-points) on 4 vCPUs (Intel Xeon), summing to 18 s.", "Together these used 13 vCPU-minutes."]}}